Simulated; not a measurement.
{"formula": "Sr8Co4Fe4O23", "space_group": "Imm2", "property": "electric field gradients and quadrupole couplings", "method": {"name": "r²SCAN+U (U = 2.3 eV on Co and 2.5 eV on Fe)", "program": "dft", "known_error": "In our tests on 74 crystals, none a known magnet or with a U, 83 quadrupole couplings lay typically 10% from the measured ones, but small ones can be far off, and in four salts with nearly degenerate d orbitals Fe's Mössbauer splittings were mostly 1.6 to 3 times too large."}, "notes": ["The gradients are for atoms at rest. Vzz is the tensor's principal value of largest size. A coupling is the size of eQVzz/h, for the isotope's tabulated quadrupole moment Q (Stone, IAEA, INDC(NDS)-0833, 2021). A site's number counts its element's sites in the structure's order.", "The gradients are those of the magnetic state, whose order, uneven filling of the orbitals or slight distortion can give a site a gradient or an asymmetry that the structure's symmetry forbids. Where it makes a site's atoms differ, the largest is given. An NQR line leaves out the hyperfine field of that order, which would split it.", "The remaining notes are on the crystal's structure and ground state.", "r²SCAN+U can choose the wrong magnetic order, or give one to a crystal that really has none.", "With a U, an order of the d orbitals can distort a crystal far more than it really does."], "caution": "The crystal's structure or ground state is in some doubt; see the notes after the results.", "structure": {"cell": {"a": 10.91, "b": 10.912, "c": 7.645}, "sites": [["Sr", "4c", 0.2405, 0, 0], ["Sr", "4c", 0.2493, 0, 0.4998], ["Sr", "4d", 0, 0.2408, 0.5001], ["Sr", "4d", 0, 0.2495, 0.0014], ["Co", "2a", 0, 0, 0.2504], ["Co", "2a", 0, 0, 0.7504], ["Co", "2b", 0, 0.5, 0.2487], ["Co", "2b", 0, 0.5, 0.7541], ["Fe", "8e", 0.2495, 0.2511, 0.2507], ["O", "2a", 0, 0, 0.011], ["O", "2a", 0, 0, 0.4896], ["O", "2b", 0, 0.5, 0.9998], ["O", "8e", 0.1183, 0.3833, 0.7185], ["O", "8e", 0.1191, 0.3801, 0.2772], ["O", "8e", 0.1257, 0.1262, 0.7502], ["O", "8e", 0.1281, 0.1277, 0.2502], ["O", "8e", 0.2384, 0.2616, 0]], "relaxed_in": "r²SCAN+U (U = 2.3 eV on Co and 2.5 eV on Fe)", "starting_structure": "a calculated one from the Materials Project"}, "values": {"sites": {"Sr1": {"Vzz_1e21_V_per_m2": -2.64, "asymmetry": 0.59, "isotope": "87Sr", "quadrupole_coupling_size_MHz": 19.4, "highest_NQR_line_MHz": 3.15}, "Sr2": {"Vzz_1e21_V_per_m2": -3.78, "asymmetry": 0.22, "isotope": "87Sr", "quadrupole_coupling_size_MHz": 27.9, "highest_NQR_line_MHz": 4.63}, "Sr3": {"Vzz_1e21_V_per_m2": -2.5, "asymmetry": 0.62, "isotope": "87Sr", "quadrupole_coupling_size_MHz": 18.4, "highest_NQR_line_MHz": 2.97}, "Sr4": {"Vzz_1e21_V_per_m2": -3.91, "asymmetry": 0.26, "isotope": "87Sr", "quadrupole_coupling_size_MHz": 28.8, "highest_NQR_line_MHz": 4.78}, "Co1": {"Vzz_1e21_V_per_m2": 12.6, "asymmetry": 0.04, "Vzz_axis": "along c (towards a neighbouring O)", "isotope": "59Co", "quadrupole_coupling_size_MHz": 128, "highest_NQR_line_MHz": 27.5}, "Co2": {"Vzz_1e21_V_per_m2": 9.89, "asymmetry": 0.59, "Vzz_axis": "at 53° to its shortest bond (to O)", "isotope": "59Co", "quadrupole_coupling_size_MHz": 100, "highest_NQR_line_MHz": 20.7}, "Co3": {"Vzz_1e21_V_per_m2": 16.0, "asymmetry": 0.18, "Vzz_axis": "along b", "isotope": "59Co", "quadrupole_coupling_size_MHz": 162, "highest_NQR_line_MHz": 34.6}, "Co4": {"Vzz_1e21_V_per_m2": 14.3, "asymmetry": 0.17, "Vzz_axis": "along a", "isotope": "59Co", "quadrupole_coupling_size_MHz": 145, "highest_NQR_line_MHz": 30.9}, "Fe": {"Vzz_1e21_V_per_m2": 3.8, "asymmetry": 0.57}, "O1": {"Vzz_1e21_V_per_m2": 11.9, "asymmetry": 0.04, "isotope": "17O", "quadrupole_coupling_size_MHz": 7.37, "highest_NQR_line_MHz": 2.21}, "O2": {"Vzz_1e21_V_per_m2": 11.8, "asymmetry": 0.0, "isotope": "17O", "quadrupole_coupling_size_MHz": 7.31, "highest_NQR_line_MHz": 2.19}, "O3": {"Vzz_1e21_V_per_m2": 13.6, "asymmetry": 0.01, "isotope": "17O", "quadrupole_coupling_size_MHz": 8.41, "highest_NQR_line_MHz": 2.52}, "O4": {"Vzz_1e21_V_per_m2": 12.0, "asymmetry": 0.39, "isotope": "17O", "quadrupole_coupling_size_MHz": 7.45, "highest_NQR_line_MHz": 2.17}, "O5": {"Vzz_1e21_V_per_m2": 11.7, "asymmetry": 0.27, "isotope": "17O", "quadrupole_coupling_size_MHz": 7.24, "highest_NQR_line_MHz": 2.14}, "O6": {"Vzz_1e21_V_per_m2": 12.5, "asymmetry": 0.1, "isotope": "17O", "quadrupole_coupling_size_MHz": 7.76, "highest_NQR_line_MHz": 2.32}, "O7": {"Vzz_1e21_V_per_m2": 12.8, "asymmetry": 0.03, "isotope": "17O", "quadrupole_coupling_size_MHz": 7.94, "highest_NQR_line_MHz": 2.38}, "O8": {"Vzz_1e21_V_per_m2": 11.5, "asymmetry": 0.23, "isotope": "17O", "quadrupole_coupling_size_MHz": 7.1, "highest_NQR_line_MHz": 2.11}}}, "ground_state": {"method": "r²SCAN+U", "program": "dft", "energy_above_hull_meV_per_atom": 40, "magnetic_order": "ferrimagnetic", "kind_of_order_is_decided_in_this_method": false}, "notes_on_the_results": {"notes": ["By Löwdin's projections, Co1's d orbitals hold 6.92 electrons, and dxy + dx²−y² − (dxz + dyz)/2 − dz² is +0.61, with z along the axis of Vzz; Co3's d orbitals hold 6.97 electrons, and dxy + dx²−y² − (dxz + dyz)/2 − dz² is +0.64, with z along the axis of Vzz; Co4's d orbitals hold 6.99 electrons, and dxy + dx²−y² − (dxz + dyz)/2 − dz² is +0.58, with z along the axis of Vzz. These counts move charge from anions to cations, so they compare only between sites with like neighbours, and to about 0.03 electron. A positive imbalance makes Vzz more positive, but uneven p orbitals, which aren't counted, often outweigh it.", "At Sr1, Sr2, Sr3, Sr4, Fe, O1, O2, O3, O4, O5, O6, O7 and O8, a coarser mesh of k-points may change the gradient by up to a quarter, or by 0.04 × 10²¹ V/m² where it is small.", "The remaining notes are on the crystal's structure and ground state.", "The crystal's structure is within 0.1 Å of space group I-4m2.", "The crystal's relaxation began in space group I4/mmm with 39 atoms in the primitive cell, and didn't keep that symmetry.", "The electrons with a U may settle in several states, and this is the lowest that a search found in this cell.", "The crystal comes out as a metal with its U, which suits insulators: a U favours moments, and an order of charges or orbitals that would open a gap can be missed."]}, "run_times": {"this_property": ["r²SCAN+U single point with electric field gradients, 2 runs (39 atoms, spin-polarised): 4.7 min (144 k-points) and 5.7 min (252 k-points) on 16 vCPUs (AMD EPYC).", "r²SCAN+U single point (39 atoms, 224 k-points, spin-polarised): 9.9 min on 16 vCPUs (AMD EPYC).", "Together these used 5.4 vCPU-hours."]}}